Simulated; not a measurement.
{"formula": "PtN2Se2", "space_group": "C2/m", "property": "relaxed structure and formation energy", "method": {"name": "r²SCAN+rVV10", "program": "dft", "known_error": "On layered crystals in our tests, it missed measured formation enthalpies by 0.08 eV per atom and volumes by 1.9% on average. Its competing phases and elements may have used any of our builds. Put on one zero, their energies agreed within 0.13 meV per atom in nine of ten, but about one magnetic run in fifty ended in another state."}, "notes": ["A learned potential took the relaxation's first steps, and DFT finished it. No distortion of lower symmetry was looked for, except any that an order of spins or orbitals brings, so the crystal may be unstable against one.", "The values with spin–orbit coupling rest on a further run, with no atom moved. All the others leave it out.", "The hull is built from a list of measured and predicted phases of these elements, in the same method. Most of those were relaxed by a learned potential and then loosely by DFT, which in a few left the potential's cell as it was.", "In our tests the cohesive energies of 22 transition metals missed by 0.4 eV per atom on average, and a compound carries its elements' errors in proportion.", "The formation energy is relative to fcc Pt, N₂ molecules and trigonal Se.", "Our list of phases has no other structure of this formula, so none was compared.", "The gap in r²SCAN+rVV10 is typically 20 to 30% too narrow, by our tests.", "With spin–orbit coupling a gap in r²SCAN+rVV10 is usually too narrow, so it needn't be nearer the real one than the gap without."], "structure": {"cell": {"a": 6.392, "b": 3.684, "c": 9.407, "beta": 97.41}, "sites": [["Pt", "2a", 0, 0, 0], ["N", "4i", 0.0497, 0, 0.4568], ["Se", "4i", 0.36, 0, 0.1417]], "relaxed_in": "r²SCAN+rVV10", "before_relaxation": {"source": "a calculated one from the Alexandria database", "space_group": "C2/m", "cell": {"a": 6.51, "b": 3.752, "c": 10.826, "beta": 93.62}, "sites": [["Pt", "2a", 0, 0, 0], ["N", "4i", 0.0372, 0, 0.4551], ["Se", "4i", 0.3458, 0, 0.1212]]}}, "values": {"formation_energy_eV_per_atom": -0.261, "energy_above_hull_meV_per_atom": 23, "cohesive_energy_eV_per_atom": 4.48, "band_gap_eV": 1.58, "gap_is_direct": false, "least_direct_gap_eV": 1.79, "density_g_per_cm3": 5.76, "volume_Å3_per_atom": 21.97, "magnetic_order": "none", "formation_energy_with_spin_orbit_eV_per_atom": -0.256, "band_gap_with_spin_orbit_eV": 1.4, "least_direct_gap_with_spin_orbit_eV": 1.65, "dimensions_of_bonding": 2, "is_polar": false, "nearest_neighbours_Å": {"N–N": 1.09, "Pt–Se": 2.51}, "neighbours": {"Pt": "6 Se at 2.51 Å [PtSe₆ octahedron, angles 85 to 95°]", "N": "1 N at 1.09 Å", "Se": "3 Pt at 2.51 Å"}, "shortest_distances_of_other_pairs_Å": {"Pt–Pt": 3.68}, "lowest_mixture_of_other_formulas": [{"formula": "PtSe2", "space_group": "P-3m1", "share_of_atoms": 0.6, "formation_energy_eV_per_atom": -0.443, "structure_is_from": "the Materials Project"}, {"formula": "N2", "space_group": "P4_2/mnm", "share_of_atoms": 0.4, "formation_energy_eV_per_atom": -0.047, "structure_is_from": "the Materials Project"}], "energy_above_that_mixture_meV_per_atom": 23}, "notes_on_the_results": {"notes": ["Through its 6 Se, Pt shares edges with 6 Pt. That count leaves out N.", "The strongest bonds, judged by their lengths, form layers and separate N₂ groups, and the shortest contact between those is N–N at 3.17 Å. That joins two of one kind of part, and not parts of different kinds.", "No moments survive from a start with parallel spins.", "The band gap is indirect, from a point near k = (0.12, 0, 0.05) to a point near k = (0, 0.5, 0.5). The least direct gap lies at a point near k = (0.25, 0.19, −0.45). Here k is in the reciprocal axes of the conventional cell."]}, "run_times": {"relaxation_and_ground_state": ["The learned potential PET-MAD, first guess at the structure, which DFT may not use (5 atoms): 10 s on 4 vCPUs (Intel Xeon).", "r²SCAN+rVV10 single point, 2 runs (5 atoms): 6 s (64 k-points) and 7 s (72 k-points, spin-polarised) on 4 vCPUs (AMD EPYC).", "r²SCAN+rVV10 relaxation, 2 runs (5 atoms, 72 k-points): 8 s (2 steps) and 18 s (9 steps) on 4 vCPUs (AMD EPYC).", "r²SCAN+rVV10 relaxation (5 atoms, 363 k-points, 7 steps): 11 s on 16 vCPUs (AMD EPYC).", "r²SCAN+rVV10 single point with band energies, 3 runs (5 atoms, 72 k-points): from 6 s (bands at 45 k-points) to 10 s (bands at 60 k-points) on 4 vCPUs (AMD EPYC), summing to 26 s.", "r²SCAN+rVV10+SOC single point with band energies (5 atoms, 64 k-points, bands at 14 k-points): 9 s on 4 vCPUs (AMD EPYC).", "r²SCAN+rVV10+SOC single point with band energies (5 atoms, 64 k-points, with a search for the band edges over many further k-points): 8 s on 16 vCPUs (AMD EPYC).", "Together these used 11 vCPU-minutes."]}}